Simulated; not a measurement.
{"material": "amorphous Ta₄₆Zr₃₀Hf₂₄ oxide", "family": "amorphous high-κ oxides", "design": {"base": "Ta", "second": "Zr", "second_percent": 30, "third": "Hf", "third_percent": 24, "fourth": null, "fourth_percent": 0, "nitrogen": 0}, "nominal_atomic_percent": {"Hf": 7.43, "O": 69.04, "Ta": 14.24, "Zr": 9.29}, "method": "One cell of this glass, which learned potentials quenched from the melt and DFT then relaxed. One cell's values scatter about the glass's. Springs kept the hot anions from pairing. So fast a quench leaves more disorder than a real glass has, and the composition may really crystallise or unmix. VASP then calculated the cells in r²SCAN+rVV10 at one k-point, without spin. A cell counts as relaxed if no force is over 0.15 eV/Å. A learned potential proposes how the ions follow a strain or a field, and directions in which it slides are pinned. That can leave one cell's modulus a fifth too high. The moduli are Voigt's averages, an upper bound. Neighbours are counted within 1.32 times the cation's usual distance to its three nearest anions, and their means are over the cations. The mean bond length averages each kind of bond's median. The formation energy is from the elements' crystals and molecules, whose runs had their own cutoff and k-meshes, with no correction. The electrons' responses are plain r²SCAN's. The spectrum is of independent electrons on a finer mesh, with the empty bands raised by HSE06's shift. Tauc's line is fitted where α is 30,000 to 200,000 per cm, and no gap is given where it ends well below the cells' lowest transitions. The index is at 633 nm, from ε∞ in a finite field, with that spectrum's dispersion.", "check_against_measurements": {"summary": "Against measurements on dense films and bulk glasses of oxides and oxynitrides, this method's mean error, and its root-mean-square error in a change, were: density 1% low and 5% (45 cases); Young's modulus 18% low and 21% (29 cases); index 1% high and 3% (34 cases); dielectric constant κ 3% low and 37% (76 cases); Tauc gap 13% low and 23% (31 cases, and 1 with no value). Over amorphous materials of all sorts, they were 1% high and 2% for 50 bond lengths, and 1% high and 13% for 53 coordination numbers. No formation energy or thermal conductivity was compared.", "properties": {"density": {"bar": "met", "least_change_taken_as_resolved": "12%"}, "Young's modulus": {"bar": "missed, with an error in a change of 21% (23% among films), against a bar of 11% and 64% for predicting no change", "least_change_taken_as_resolved": "26%"}, "refractive index": {"bar": "missed, with an error in a change of 4.1% among films, against a bar of 3.5% and 19% for predicting no change", "least_change_taken_as_resolved": "7%"}, "dielectric constant κ": {"bar": "missed, with an error in a change of 37% (45% among films), against a bar of 15% and 90% for predicting no change", "least_change_taken_as_resolved": "57%"}, "Tauc gap": {"bar": "missed, with an error in a change of 23%, against a bar of 9% and 39% for predicting no change", "least_change_taken_as_resolved": "26%"}, "mean bond length": {"bar": "missed, with an error in a change of 2.7% among films, against a bar of 2% and 22% for predicting no change", "least_change_taken_as_resolved": "4%"}, "mean coordination number": {"bar": "missed, with an error in a change of 13% (15% among films), against a bar of 10% and 69% for predicting no change", "least_change_taken_as_resolved": "17%"}}}, "known_limit": "In the comparison with measurements, five of nine films with much La or Zr had a calculated κ of 1.6 to 1.8 times the measured one, though two of LaLuO₃ had a third too little. So a rise in κ that comes from adding either may not be real.", "atoms_in_the_cell": {"Hf": 7, "O": 67, "Ta": 14, "Zr": 9}, "density_g_per_cm3": 7.26, "youngs_modulus_gpa": 126.355, "mean_coordination": 6.067, "mean_bond_length_angstrom": 2.047, "formation_energy_ev_per_atom": -3.346, "static_dielectric_constant": 17.729, "refractive_index": 2.108, "tauc_gap_ev": 4.718, "bulk_modulus_gpa": 109.947, "shear_modulus_gpa": 48.284, "electronic_dielectric_constant": 4.28, "hse06_gap_between_levels_at_gamma_ev": 4.415, "failures": [], "structure_from_the_learned_potential": {"cubic_cell_side_angstrom": 10.912, "positions_angstrom": {"Hf": [[5.871, 3.983, 8.635], [3.352, 1.262, 9.698], [7.915, 8.042, 7.163], [0.044, 6.164, 8.66], [5.509, 5.601, 5.556], [4.904, 8.498, 4.688], [6.519, 9.909, 9.768]], "O": [[2.928, 9.39, 5.336], [2.02, 0.371, 8.572], [0.783, 3.161, 1.827], [4.979, 2.411, 3.838], [4.029, 4.3, 6.142], [6.617, 4.208, 4.534], [8.707, 9.312, 5.815], [2.175, 1.021, 4.453], [0.144, 5.206, 3.845], [6.764, 4.801, 7.039], [2.112, 6.65, 8.039], [2.519, 9.11, 10.042], [8.557, 6.103, 0.744], [5.129, 0.336, 8.875], [9.874, 4.932, 9.834], [6.327, 7.411, 6.114], [6.512, 1.105, 2.106], [0.808, 5.356, 0.921], [7.505, 0.882, 5.979], [6.826, 9.8, 7.72], [8.304, 10.456, 3.311], [2.006, 2.559, 10.529], [5.17, 6.466, 3.714], [4.643, 9.186, 2.785], [8.921, 6.789, 4.768], [7.485, 8.942, 0.705], [10.499, 9.755, 4.181], [4.022, 3.075, 8.911], [1.178, 9.287, 7.359], [7.99, 8.046, 9.201], [0.224, 9.818, 0.34], [4.417, 5.543, 8.601], [5.92, 6.522, 1.134], [9.413, 4.108, 5.975], [0.851, 7.097, 5.64], [3.539, 7.422, 0.616], [6.073, 2.378, 7.247], [7.477, 3.042, 9.615], [8.119, 2.21, 4.074], [2.507, 6.593, 3.003], [9.588, 2.738, 0.134], [0.1, 0.626, 2.368], [9.816, 8.157, 2.363], [7.265, 3.803, 1.547], [7.861, 0.433, 10.049], [2.208, 3.518, 3.856], [8.888, 2.146, 7.577], [0.023, 0.711, 6.37], [1.517, 4.834, 9.486], [3.524, 4.643, 1.746], [0.021, 8.0, 9.337], [5.307, 10.154, 0.484], [3.803, 6.933, 5.663], [2.005, 2.655, 6.79], [10.908, 2.699, 8.935], [1.914, 9.218, 2.45], [0.63, 4.84, 7.003], [3.962, 0.942, 6.456], [3.04, 0.488, 0.562], [6.93, 5.379, 9.861], [10.265, 0.098, 9.098], [10.528, 2.253, 4.566], [5.592, 10.174, 5.4], [3.802, 8.564, 7.747], [6.943, 8.42, 3.591], [9.519, 6.652, 7.27], [5.605, 7.977, 9.808]], "Ta": [[0.765, 9.709, 9.388], [0.572, 3.637, 10.733], [8.808, 8.524, 3.947], [10.376, 5.801, 5.515], [0.932, 1.983, 3.342], [4.245, 6.307, 2.025], [0.168, 9.619, 2.218], [6.679, 2.704, 2.997], [8.269, 4.34, 10.889], [7.235, 7.181, 10.838], [9.158, 1.616, 9.39], [5.831, 0.382, 6.913], [2.397, 7.934, 6.489], [1.597, 5.016, 2.579]], "Zr": [[3.749, 7.429, 9.338], [2.74, 4.453, 7.888], [10.841, 2.773, 6.906], [7.611, 3.1, 6.018], [3.393, 9.548, 1.055], [3.526, 2.553, 5.156], [1.964, 0.102, 6.463], [6.516, 9.983, 2.189], [9.232, 0.413, 4.933]]}}, "structure_relaxed_by_dft": {"cubic_cell_side_angstrom": 10.909, "positions_angstrom": {"Hf": [[5.875, 3.983, 8.639], [3.365, 1.249, 9.7], [7.918, 8.04, 7.156], [0.06, 6.171, 8.66], [5.506, 5.599, 5.574], [4.907, 8.482, 4.691], [6.506, 9.914, 9.764]], "O": [[2.934, 9.386, 5.336], [2.018, 0.381, 8.567], [0.814, 3.163, 1.813], [4.952, 2.393, 3.82], [4.035, 4.286, 6.154], [6.588, 4.186, 4.538], [8.701, 9.307, 5.809], [2.165, 1.028, 4.458], [0.144, 5.207, 3.842], [6.77, 4.793, 7.042], [2.11, 6.646, 8.025], [2.549, 9.142, 10.016], [8.551, 6.101, 0.762], [5.122, 0.323, 8.866], [9.885, 4.938, 9.844], [6.331, 7.408, 6.112], [6.499, 1.095, 2.114], [0.817, 5.362, 0.918], [7.491, 0.866, 5.967], [6.827, 9.783, 7.716], [8.301, 10.442, 3.303], [1.992, 2.542, 10.491], [5.181, 6.459, 3.732], [4.627, 9.122, 2.768], [8.901, 6.777, 4.767], [7.484, 8.953, 0.692], [10.484, 9.73, 4.188], [4.035, 3.07, 8.934], [1.189, 9.283, 7.361], [8.002, 8.013, 9.188], [0.262, 9.838, 0.342], [4.427, 5.544, 8.577], [5.92, 6.571, 1.154], [9.397, 4.11, 5.976], [0.835, 7.108, 5.634], [3.518, 7.429, 0.601], [6.068, 2.369, 7.254], [7.51, 3.049, 9.584], [8.106, 2.198, 4.072], [2.504, 6.614, 3.012], [9.589, 2.742, 0.144], [0.055, 0.639, 2.394], [9.819, 8.153, 2.356], [7.262, 3.788, 1.538], [7.858, 0.432, 10.041], [2.206, 3.524, 3.867], [8.897, 2.123, 7.548], [0.027, 0.703, 6.357], [1.525, 4.843, 9.485], [3.549, 4.665, 1.758], [0.037, 8.003, 9.339], [5.29, 10.149, 0.489], [3.808, 6.916, 5.674], [2.009, 2.65, 6.809], [10.884, 2.718, 8.923], [1.909, 9.237, 2.478], [0.631, 4.839, 6.991], [3.962, 0.942, 6.45], [3.047, 0.506, 0.577], [6.907, 5.367, 9.89], [10.269, 0.105, 9.096], [10.525, 2.269, 4.579], [5.59, 10.163, 5.388], [3.807, 8.568, 7.736], [6.929, 8.426, 3.598], [9.533, 6.657, 7.265], [5.612, 7.98, 9.804]], "Ta": [[0.78, 9.727, 9.373], [0.574, 3.64, 10.728], [8.804, 8.51, 3.944], [10.367, 5.794, 5.518], [0.93, 1.991, 3.347], [4.246, 6.347, 2.041], [0.161, 9.627, 2.217], [6.664, 2.707, 2.998], [8.279, 4.346, 10.899], [7.244, 7.187, 10.827], [9.147, 1.634, 9.384], [5.83, 0.37, 6.907], [2.386, 7.925, 6.475], [1.608, 5.02, 2.58]], "Zr": [[3.754, 7.431, 9.324], [2.741, 4.435, 7.896], [10.835, 2.773, 6.89], [7.603, 3.088, 6.014], [3.371, 9.544, 1.056], [3.529, 2.556, 5.157], [1.971, 0.102, 6.459], [6.502, 9.974, 2.185], [9.233, 0.401, 4.927]]}}, "run_times": ["melt and quench on the learned potential PET-MAD-S 1.6 (with VASP's single points, to correct its pressure), 6 runs (97 to 100 atoms): 3,541 to 6,273 s each on 4 vCPUs (AMD EPYC, Intel Xeon).", "r²SCAN+rVV10 relaxation in VASP, 6 runs (97 to 100 atoms): 286 to 1,361 s each on 16 vCPUs (AMD EPYC, Intel Xeon).", "r²SCAN response to a field in VASP, 4 runs (97 to 100 atoms): 982 to 2,648 s each on 16 vCPUs (AMD EPYC).", "r²SCAN+rVV10 force constants in VASP, 4 runs (97 to 100 atoms): 440 to 673 s each on 16 vCPUs (AMD EPYC, Intel Xeon).", "r²SCAN+rVV10 elastic constants in VASP, 6 runs (97 to 100 atoms): 625 to 1,373 s each on 16 vCPUs (AMD EPYC, Intel Xeon).", "HSE06 levels in VASP, 4 runs (97 to 100 atoms): 230 to 349 s each on 16 vCPUs (AMD EPYC, Intel Xeon).", "r²SCAN optical spectrum in VASP, 4 runs (97 to 100 atoms): 474 to 812 s each on 16 vCPUs (AMD EPYC, Intel Xeon)."]}